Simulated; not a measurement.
{"material": "amorphous As₃₁Si₁₃Se₅₆", "nominal_atomic_percent": {"As": 31.0, "Se": 56.0, "Si": 13.0}, "how_its_cells_were_made": "A learned potential (a NEP) cooled 6 melts of about 100 atoms (starting temperature 1200 K) at 0.7 K/ps, under 0.3 GPa, and another, PET-MAD, annealed them. VASP, in r²SCAN+rVV10 without spin, then relaxed each glass's atoms and volume at 0 K. The melts were cooled under a load, which was chosen to bring six trial glasses near their measured densities. So fast a quench leaves more disorder than a real glass has, and the composition may really crystallise or unmix.", "cell": "Number 3 of 6. One cell's values scatter about the glass's.", "atoms_in_the_cell": {"As": 30, "Se": 55, "Si": 13}, "structure": {"method": "A learned potential's quench, last relaxed in r²SCAN+rVV10 by our DFT code.", "cubic_cell_side_angstrom": 14.318, "positions_angstrom": {"As": [[8.46, 12.08, 3.06], [3.84, 8.1, 6.64], [4.65, 2.96, 10.89], [10.48, 6.99, 2.39], [0.72, 1.63, 10.07], [10.19, 6.05, 11.05], [2.34, 7.52, 8.47], [11.82, 13.07, 1.7], [6.05, 8.39, 7.77], [12.8, 5.87, 13.94], [11.27, 5.29, 8.89], [2.63, 9.54, 9.94], [7.36, 13.66, 9.4], [11.09, 0.04, 3.71], [1.51, 5.23, 12.04], [4.5, 5.46, 1.22], [6.94, 7.46, 5.6], [10.95, 12.48, 9.06], [12.81, 8.66, 4.77], [13.28, 14.19, 10.53], [11.4, 9.17, 9.56], [0.13, 3.0, 0.31], [11.17, 3.23, 12.68], [11.75, 2.83, 9.06], [3.98, 10.61, 6.76], [6.19, 5.28, 3.06], [0.59, 9.69, 0.86], [4.12, 4.92, 4.4], [8.92, 0.18, 2.5], [9.65, 3.44, 0.4]], "Se": [[8.53, 12.14, 5.55], [13.57, 10.66, 5.9], [6.82, 3.02, 2.53], [0.81, 6.59, 13.88], [4.7, 12.04, 11.77], [0.42, 11.5, 2.46], [12.29, 6.99, 11.82], [2.13, 3.19, 13.28], [9.78, 5.86, 0.37], [0.81, 8.1, 4.23], [11.29, 11.12, 11.03], [12.76, 7.24, 1.62], [13.05, 10.35, 13.75], [10.53, 5.18, 3.99], [9.38, 5.1, 7.41], [3.09, 3.93, 2.41], [5.97, 8.8, 12.21], [6.11, 6.42, 9.14], [2.21, 10.54, 13.6], [7.73, 3.98, 13.33], [2.2, 11.16, 8.23], [0.72, 3.26, 4.69], [0.31, 9.47, 10.55], [14.15, 14.21, 4.86], [12.89, 1.66, 13.32], [1.4, 1.17, 7.79], [2.95, 11.37, 4.7], [3.35, 3.97, 9.13], [10.59, 11.13, 2.56], [6.92, 2.79, 9.9], [10.04, 14.07, 0.42], [8.1, 11.26, 13.45], [12.07, 2.6, 6.65], [9.17, 8.37, 5.48], [3.65, 6.34, 11.95], [0.99, 1.07, 1.48], [10.61, 10.5, 7.71], [0.77, 13.14, 11.8], [5.74, 13.76, 7.63], [9.91, 1.45, 11.58], [3.83, 0.77, 10.37], [6.56, 0.59, 12.97], [3.6, 7.51, 2.26], [9.31, 8.06, 10.03], [13.22, 13.09, 8.43], [13.84, 3.67, 9.84], [4.91, 3.18, 5.83], [7.65, 11.24, 9.65], [5.6, 14.19, 4.14], [8.26, 1.56, 5.74], [6.11, 9.46, 4.5], [7.23, 7.97, 1.22], [5.11, 10.77, 1.29], [12.42, 7.18, 6.68], [11.96, 2.16, 2.9]], "Si": [[3.89, 6.15, 9.65], [0.95, 10.38, 4.39], [7.13, 13.88, 5.82], [10.38, 6.48, 5.87], [5.46, 8.81, 2.41], [5.65, 13.97, 11.1], [7.79, 2.21, 11.93], [6.37, 2.02, 4.52], [6.62, 9.72, 14.22], [6.68, 10.9, 11.67], [0.39, 10.94, 12.3], [14.16, 1.76, 6.24], [14.14, 1.62, 3.37]]}}, "density": {"method": "The volume that VASP's r²SCAN+rVV10 gave after the learned potential's quench.", "known_error": "It was about 4% under the measured density in 32 chalcogenide glasses and films.", "g_per_cm3": 3.93}, "thermal_conductivity": {"method": "Calculated by the harmonic theory of Allen and Feldman, in r²SCAN+rVV10 without spin, by our plane-wave PAW DFT code. That relaxed the cell's atoms again at its volume, to 0.003 eV/Å, and found its force constants by perturbation theory, at 300 eV and Γ. They were interpolated to 4×4×4 wavevectors, with the long-ranged forces of the Born charges. A mode's diffusivity sums its couplings to the others by the heat flux, and we gave that sum's delta function a Gaussian's standard deviation of 0.45 meV, which is four spacings of the lower half of the modes. The modes have Bose–Einstein statistics, and the structure is frozen at every temperature. Anharmonicity, the long free paths of sound waves, any electrons' heat and a film's interfaces are left out.", "known_error": "It usually reads low, and it failed its check on changes. For about 35 chalcogenide glasses and films at room temperature, it gave a median of about 0.75 of the measured value, and 0.6 to 1.15 for eight in ten. Most bulk selenides read about 0.7, as did Ge₂Sb₂Te₅, the best-measured film, while one laboratory's films and two Te-rich glasses mostly read high. It followed the changes among bulk Ge–Ga–Se glasses, but among like tellurides it did worse than assuming none. Other temperatures are unchecked, and many such glasses soften or crystallise below 600 K.", "at_300_k_w_per_m_k": 0.147, "along_x_y_and_z_at_300_k_w_per_m_k": [0.125, 0.132, 0.183], "by_temperature_w_per_m_k": {"100 K": 0.13, "150 K": 0.139, "200 K": 0.143, "250 K": 0.145, "300 K": 0.147, "400 K": 0.148, "500 K": 0.149, "600 K": 0.149}}, "dielectric_response": {"method": "Perturbation theory in r²SCAN+rVV10 by our DFT code, on one shifted k-point, with the ions' part from the harmonic modes at Γ. One soft mode can dominate that part in a cell.", "known_error": "These weren't checked against measurements, and defect levels in a quenched cell's gap can inflate them. In 99 chalcogenide cells the electronic constant was a median 6% above that of a method in VASP, and the static one 9%.", "electronic_dielectric_constant": 6.48, "static_dielectric_constant": 8.2, "mean_born_charges_e": {"As": 1.08, "Se": -1.15, "Si": 2.37}}, "run_times": ["r²SCAN+rVV10 relaxation, perturbation theory with a field and Allen–Feldman sums in our DFT code (98 atoms): 964 s on 16 vCPUs (AMD EPYC)."]}